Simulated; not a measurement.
{"formula": "Co4SnSe8", "space_group": "F-43m", "property": "infrared spectrum", "method": {"name": "r²SCAN, from the harmonic vibrations at Γ and the Born charges", "program": "dft", "known_error": "In our tests of r²SCAN on 200 measured infrared and Raman lines of 41 crystals, half of the frequencies were within 1.6% and nine in ten within 7%, soft ones worst, but no intensity was compared with a measurement."}, "notes": ["By symmetry, the optical modes are 3A1 + 3E, seen in Raman spectra alone; 6T2, seen in both Raman and infrared spectra; and 3T1, seen in neither.", "Only a few kinds of bond are examined in naming a mode's motion, so it may also stretch others.", "The lines are at their harmonic, transverse frequencies. Stability away from Γ wasn't calculated. Intensities are areas, averaged over directions and for a mole of the formula as it's written. A relative one has the largest as 100, and is null where symmetry forbids the line. Only the main shares of the kinetic energy are given.", "The values leave out spin–orbit coupling.", "The remaining notes are on the crystal's structure and ground state.", "With spin–orbit coupling a gap in r²SCAN is usually too narrow, so it needn't be nearer the real one than the gap without."], "values": {"infrared_active_lines": 6, "strongest_line_cm-1": 273, "its_intensity_km_per_mol": 277, "total_intensity_km_per_mol": 517, "highest_polar_longitudinal_frequency_cm-1": 281, "lines": [{"frequency_cm-1": 94, "symmetry": "T2", "relative_intensity": 3, "raman_active": true, "kinetic_energy": "Sn 49%, Se 43%"}, {"frequency_cm-1": 103, "symmetry": "T1", "relative_intensity": null, "raman_active": false, "kinetic_energy": "Se 72%, Co 28%"}, {"frequency_cm-1": 135, "symmetry": "T1", "relative_intensity": null, "raman_active": false, "kinetic_energy": "Se 97%"}, {"frequency_cm-1": 143, "symmetry": "T2", "relative_intensity": 4, "raman_active": true, "kinetic_energy": "Se 85%"}, {"frequency_cm-1": 153, "symmetry": "E", "relative_intensity": null, "raman_active": true, "kinetic_energy": "Se 96%"}, {"frequency_cm-1": 174, "symmetry": "E", "relative_intensity": null, "raman_active": true, "kinetic_energy": "Se 86%"}, {"frequency_cm-1": 190, "symmetry": "T2", "relative_intensity": 20, "raman_active": true, "kinetic_energy": "Se 94%"}, {"frequency_cm-1": 203, "symmetry": "A1", "relative_intensity": null, "raman_active": true, "kinetic_energy": "Se 99%"}, {"frequency_cm-1": 242, "symmetry": "A1", "relative_intensity": null, "raman_active": true, "kinetic_energy": "Se 93%"}, {"frequency_cm-1": 242, "symmetry": "T2", "relative_intensity": 30, "raman_active": true, "kinetic_energy": "Se 63%, Sn 34%"}, {"frequency_cm-1": 259, "symmetry": "E", "relative_intensity": null, "raman_active": true, "kinetic_energy": "Co 82%, Se 18%", "motion": "stretches Co–Se"}, {"frequency_cm-1": 260, "symmetry": "T1", "relative_intensity": null, "raman_active": false, "kinetic_energy": "Co 69%, Se 31%", "motion": "stretches Co–Se"}, {"frequency_cm-1": 273, "symmetry": "T2", "relative_intensity": 100, "raman_active": true, "kinetic_energy": "Co 82%, Se 18%", "motion": "stretches Co–Se"}, {"frequency_cm-1": 280, "symmetry": "T2", "relative_intensity": 30, "raman_active": true, "kinetic_energy": "Co 66%, Se 33%", "motion": "stretches Co–Se"}, {"frequency_cm-1": 293, "symmetry": "A1", "relative_intensity": null, "raman_active": true, "kinetic_energy": "Co 92%", "motion": "stretches Co–Se"}]}, "structure": {"cell": {"a": 10.283}, "sites": [["Co", "16e", 0.3809, 0.3809, 0.3809], ["Sn", "4a", 0, 0, 0], ["Se", "16e", 0.1432, 0.1432, 0.1432], ["Se", "16e", 0.6081, 0.6081, 0.6081]], "relaxed_in": "r²SCAN", "starting_structure": "a calculated one from the Alexandria database"}, "ground_state": {"method": "r²SCAN", "program": "dft", "energy_above_hull_meV_per_atom": 32, "magnetic_order": "none"}, "notes_on_the_results": {"notes": ["The Born charges, as means over directions and each element's atoms, are 0.25 for Co, 2.15 for Sn and −0.39 for Se. A line's dipole needn't follow from the mean Born charges, since their principal values run from −0.54 to 1.83 for Co and from −0.90 to 0.75 for Se. A flat surface's strongest phonon polariton, at which the permittivity is −1, lies at 275 cm⁻¹.", "The remaining notes are on the crystal's structure and ground state.", "At its size, the gap in r²SCAN is typically 20 to 40% too narrow, by our tests, and can be under half the real one."]}, "run_times": {"this_property": ["r²SCAN DFPT Γ-point phonons, permittivity and Born charges with their ground state (13 atoms, 5×5×5 k-mesh, 7×7×7 k-mesh for the density and further k-points of its own for the field's response): 68 s on 16 vCPUs (AMD EPYC)."]}}